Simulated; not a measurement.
{"formula": "Ca4ZrTi3Si4O20", "space_group": "P-1", "property": "surface energy and band edges", "of": {"face": "(0 1 -1)", "termination": "O, with O at 0.10 Å and Ca2Si2O2 at 1.52 Å beneath it as cut"}, "method": {"name": "r²SCAN on a slab, with HSE06 for the band edges that are marked so", "program": "dft", "known_error": "In our tests on ten faces, ionisation energies were on average 0.4 eV off in HSE06 and 0.8 in r²SCAN, and up to 1.1 and 1.7 too low (MgO), and seven faces' affinities 0.3 and 0.4 eV off on average, and up to 0.9 and 1.2; the surface energy is untested."}, "notes": ["The band edges are the crystal's own, and leave out the face's states in the gap.", "The cut isn't flat, but goes round some atoms.", "The cut breaks 15.9 Ca–O (2.39 to 2.49 Å), 2.6 Ti–O (1.99 Å) and 2.6 Zr–O (2.09 Å) bonds per nm², for the two new faces together.", "The slab is bare and stoichiometric. A learned potential (PET-OMat) chose its cut and starting positions, from which r²SCAN relaxed it, with its middle held. A reconstruction may have been missed.", "The remaining notes are on the crystal's structure and ground state.", "In a wide-gap oxide of Ti, V, Nb, Ta, Mo or W, the gap in r²SCAN is typically 0 to 15% below the measured edge of absorption, by our tests."], "structure": {"cell": {"a": 5.425, "b": 5.526, "c": 13.159, "alpha": 92.05, "beta": 92.8, "gamma": 106.16}, "sites": [["Ca", "2i", 0.0343, 0.6913, 0.372], ["Ca", "2i", 0.4828, 0.811, 0.1501], ["Zr", "1a", 0, 0, 0], ["Ti", "1h", 0.5, 0.5, 0.5], ["Ti", "2i", 0.2501, 0.2476, 0.2541], ["Si", "2i", 0.1946, 0.5588, 0.8676], ["Si", "2i", 0.3065, 0.9455, 0.62], ["O", "2i", 0.0901, 0.5037, 0.1937], ["O", "2i", 0.0954, 0.9541, 0.7047], ["O", "2i", 0.2185, 0.059, 0.1334], ["O", "2i", 0.2135, 0.3379, 0.9433], ["O", "2i", 0.2453, 0.6764, 0.5542], ["O", "2i", 0.2576, 0.8277, 0.932], ["O", "2i", 0.2901, 0.1719, 0.5461], ["O", "2i", 0.3023, 0.4417, 0.3771], ["O", "2i", 0.4003, 0.5462, 0.7816], ["O", "2i", 0.4125, 0.9919, 0.3172]], "relaxed_in": "r²SCAN", "starting_structure": "a calculated one from the Materials Project", "slab": {"atoms": 128, "thickness_A": 20.0, "surface_cell": {"a": 5.42, "b": 14.09, "gamma": 81.1}}}, "values": {"surface_energy_J_per_m2": 1.34, "ionisation_energy_eV": 7.95, "electron_affinity_eV": 4.36, "ionisation_energy_hse06_eV": 8.79, "electron_affinity_hse06_eV": 3.94, "gap_at_face_eV": 2.63, "filled_surface_states_above_valence_top_eV": 0.96, "tensile_surface_stress_averaged_over_directions_N_per_m": 1.9, "outer_atoms_move_out_from_slab_middle_A": {"O": -0.38}}, "ground_state": {"method": "r²SCAN", "program": "dft", "energy_above_hull_meV_per_atom": 6, "magnetic_order": "none"}, "run_times": {"this_property": ["The learned potential PET-OMat, first guess at the structure, which DFT may not use (32 atoms): 9 s on 4 vCPUs (Intel Xeon).", "The learned potential PET-OMat, screening and relaxations of candidate slabs, 4 runs: from 2.0 min (at most 128 atoms, 1 face) to 17 min (at most 128 atoms, 17 faces) on 16 vCPUs (Intel Xeon), summing to 27 min.", "r²SCAN relaxation in a fixed cell (128 atoms, 4 k-points, cell with vacuum, 7 steps): 1.8 min on 16 vCPUs (AMD EPYC).", "r²SCAN single point, 2 runs: 32 s (32 atoms, 48 k-points) and 2.1 min (128 atoms, 6 k-points, cell with vacuum) on 4 vCPUs (Intel Xeon 6975P-C).", "r²SCAN relaxation in a fixed cell, 5 runs (cell with vacuum): from 74 s (96 atoms, 6 k-points, 7 steps) to 3.9 min (192 atoms, 4 k-points, 7 steps) on 16 vCPUs, summing to 9.8 min.", "r²SCAN single point, 9 runs: from 11 s (32 atoms, 40 k-points) to 3.3 min (192 atoms, 6 k-points, cell with vacuum) on 16 vCPUs, summing to 8.8 min.", "r²SCAN single point with band energies, 4 runs: from 4 s (32 atoms, 24 k-points, bands at 1 k-point) to 6.8 min (160 atoms, 8 k-points, bands at 22 k-points, cell with vacuum) on 16 vCPUs, summing to 15 min.", "r²SCAN single point with band energies (32 atoms, 18 k-points, bands at 1 k-point): 24 s on 4 vCPUs (Intel Xeon).", "HSE06 single point with band energies (32 atoms, 18 k-points, bands at 6 k-points): 46 s on 16 vCPUs (Intel Xeon).", "HSE06 single point, 2 runs (cell with vacuum): 82 s (128 atoms, 2 k-points) and 2.9 min (96 atoms, 3 k-points) on 16 vCPUs.", "Together these used 18 vCPU-hours.", "These runs were for 3 cuts of its faces together."]}}